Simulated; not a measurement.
{"formula": "Ca2NiAl3", "space_group": "P6_3/mmc", "property": "plasma frequency and Fermi velocity", "method": {"name": "r²SCAN", "program": "The DFT code and BoltzTraP2 26.3.1", "known_error": "In our tests on 28 metals, its plasma frequencies missed the measured ones by 13% in the median and were mostly too high, most of all in the magnets Fe and FeSn, at 1.7 and 2.6 times the measured."}, "notes": ["BoltzTraP2 interpolated the bands from 448 irreducible k-points. The sums over the Fermi surface are at 300 K, without spin–orbit coupling. The plasma frequency is Drude's, unscreened. All electrons are taken to have one mean free path λ, which isn't calculated. Correlations that make electrons heavier are left out."], "values": {"plasma_frequency_eV": 3.35, "rms_fermi_velocity_1e5_m_per_s": 4.23, "resistivity_times_mean_free_path_1e-16_ohm_m2": 21.1, "lowest_plasma_frequency_eV": 2.47, "highest_plasma_frequency_eV": 3.71, "resistivity_times_mean_free_path_along_best_axis_1e-16_ohm_m2": 18.9, "resistivity_times_mean_free_path_along_worst_axis_1e-16_ohm_m2": 27.8}, "structure": {"cell": {"a": 5.591, "c": 8.58}, "sites": [["Ca", "4f", "1/3", "2/3", 0.0567], ["Ni", "2a", 0, 0, 0], ["Al", "6h", 0.841, 0.682, 0.25]], "relaxed_in": "r²SCAN", "starting_structure": "a calculated one from the Alexandria database"}, "ground_state": {"method": "r²SCAN", "program": "dft", "energy_above_hull_meV_per_atom": 36, "magnetic_order": "none"}, "notes_on_the_results": {"notes": ["The plasma frequency is 3.71 eV in the ab plane and 2.47 along c, with a root mean square of 3.35. On their own k-mesh, these sums have 0.46 states per eV and atom at the Fermi level.", "The resistivity times λ is 18.9 × 10⁻¹⁶ Ω m² in the ab plane and 27.8 along c, with a harmonic mean of 21.1."]}, "run_times": {"this_property": ["r²SCAN single point with band energies (12 atoms, 245 k-points, bands at 48 k-points): 16 s on 4 vCPUs (AMD EPYC).", "r²SCAN single point with band energies, 6 runs (12 atoms, 245 k-points): from 5 s (bands at 95 k-points) to 14 s (bands at 320 k-points) on 16 vCPUs (AMD EPYC), summing to 67 s.", "BoltzTraP2, band interpolation and Boltzmann transport, 4 runs (12 atoms, 6 bands): from 5 s (48 irreducible k-points) to 6 s (448 irreducible k-points) on 4 vCPUs (AMD EPYC), summing to 22 s.", "Together these used 20 vCPU-minutes."]}}